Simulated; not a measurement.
{"formula": "C10H11N3O3", "space_group": "P-1", "property": "effective masses", "method": {"name": "r²SCAN+rVV10 without spin–orbit coupling or phonons, as the bare bands' conductivity masses, averaged over each edge's carriers at 300 K", "program": "The DFT code and BoltzTraP2 26.3.1"}, "notes": ["A carrier's mass is the harmonic mean over directions.", "The distance to the next band is the least at one k-point, among the states within 0.1 eV of the edge.", "Coordinates of k are in the reciprocal axes of the conventional cell.", "The remaining notes are on the crystal's structure and ground state.", "In a crystal of molecules, the gap in r²SCAN+rVV10 was typically 35 to 45% narrower than by G₀W₀ in our tests."], "caution": "Some of these results are doubtful; see the notes after them.", "structure": {"cell": {"a": 5.003, "b": 7.976, "c": 12.633, "alpha": 90.52, "beta": 97.65, "gamma": 104.51}, "sites": [["C", "2i", 0.0103, 0.2836, 0.0637], ["C", "2i", 0.0576, 0.431, 0.2648], ["C", "2i", 0.1749, 0.7067, 0.7764], ["C", "2i", 0.1982, 0.6277, 0.6121], ["C", "2i", 0.2061, 0.7832, 0.8776], ["C", "2i", 0.2006, 0.1965, 0.5912], ["C", "2i", 0.242, 0.4199, 0.1017], ["C", "2i", 0.2673, 0.4957, 0.2022], ["C", "2i", 0.4193, 0.1182, 0.309], ["C", "2i", 0.5017, 0.0529, 0.6862], ["H", "2i", 0.0242, 0.1741, 0.5277], ["H", "2i", 0.1335, 0.2247, 0.6671], ["H", "2i", 0.2768, 0.628, 0.5363], ["H", "2i", 0.2673, 0.1164, 0.2383], ["H", "2i", 0.3808, 0.8886, 0.91], ["H", "2i", 0.4191, 0.0791, 0.7593], ["H", "2i", 0.3116, 0.8422, 0.3197], ["H", "2i", 0.3291, 0.1409, 0.3801], ["H", "2i", 0.4033, 0.4635, 0.0525], ["H", "2i", 0.3644, 0.3091, 0.574], ["H", "2i", 0.4479, 0.5995, 0.2316], ["O", "2i", 0.1907, 0.2644, 0.9064], ["O", "2i", 0.2012, 0.9155, 0.0748], ["O", "2i", 0.2974, 0.0441, 0.5963], ["N", "2i", 0.0007, 0.7937, 0.0416], ["N", "2i", 0.037, 0.4772, 0.3675], ["N", "2i", 0.336, 0.7391, 0.6949]], "relaxed_in": "r²SCAN+rVV10", "starting_structure": "a measured one from the Crystallography Open Database"}, "values": {"electron_mass_mₑ": 7.2, "electron_masses_by_direction_mₑ": {"along a": 4.5, "at 2° from the normal to the ac plane": 6.5, "at 4° from the normal to the ab plane": 25}, "electron_density_of_states_mass_mₑ": 7.6, "effective_density_of_conduction_states_at_300_K_per_cm3": 5.2e+20, "conduction_bottom_at": "near k = (0.36, −0.33, 0.19)", "distance_to_the_next_conduction_band_eV": 0.01, "hole_mass_mₑ": 6.4, "hole_masses_by_direction_mₑ": {"at 7° from a": 3.6, "at 8° from [01−1]": 6.5, "at 22° from [111]": 23}, "hole_density_of_states_mass_mₑ": 6.8, "effective_density_of_valence_states_at_300_K_per_cm3": 4.5e+20, "valence_top_at": "near k = (0.02, −0.38, 0.21)", "distance_to_the_next_valence_band_eV": 0.01}, "ground_state": {"method": "r²SCAN+rVV10", "program": "dft", "energy_above_hull_meV_per_atom": 336, "magnetic_order": "none"}, "notes_on_the_results": {"notes": ["HSE06 puts the valence top at Γ, so the holes' masses may differ from these.", "The remaining notes are on the crystal's structure and ground state.", "Its volume ends 8% smaller than in the measured structure from which it began. The calculation leaves out thermal and zero-point expansion."], "on_the_method": {"known_error": "We have no test on crystals of molecules or on bands as narrow as its electrons' and holes', whose masses depend strongly on the functional, and whose real carriers often hop as small polarons."}}, "run_times": {"this_property": ["r²SCAN+rVV10 single point with band energies, 6 runs (54 atoms, 24 k-points): from 20 s (bands at 2 k-points) to 1.8 min (bands at 320 k-points) on 16 vCPUs (Intel Xeon), summing to 4.5 min.", "BoltzTraP2, band interpolation and Boltzmann transport (54 atoms, 7 bands, 449 irreducible k-points): 5 s on 4 vCPUs (Intel Xeon).", "Together these used 72 vCPU-minutes."]}}